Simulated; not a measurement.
{"series": "The ions of MI(CO), in the gas", "what_changes": "the central atom, M", "about": "These values are gathered from the members' own records, and the series may have further members that aren't given here. A pair of members is compared in the methods that have both. The methods disagree on it if two put it in opposite orders, each by more than any stated margin, and it's otherwise too close to tell if one is within that margin. Signs are counted likewise. A percentage is null where the mean size is within the margin. Agreement between methods doesn't show that they're right.", "quantities": [{"quantity": "the vertical ionisation energy, in eV", "methods_and_checks": ["Single points in PySCF, in a triple-zeta basis with diffuse functions (quadruple zeta for CCSD(T)), on ωB97X-D3(BJ) structures, with a shared spin–orbit shift and, unless the value is vertical, zero-point energy. A member may never have been made. The check that follows covers only the members that are marked as within it. On 24 measured vertical ionisation energies of transition metals' compounds (d⁰ and d¹⁰ halides and oxides, metallocenes and two carbonyls), ωB97M-V is off by a mean of 0.22 eV (2.3%), which passes the limit of 5% that was set beforehand, as do its trends."], "members": [{"member": "MnI(CO)", "note": "In the reference determinant of CCSD(T), MnI(CO) is a mixture of spins (⟨S²⟩ is 6.60, against 6.00 for a pure quintet), which makes CCSD(T) and B2GP-PLYP-D3(BJ) less sure.", "ωB97M-V": 7.56, "PBE0-D3(BJ)": 7.56, "r²SCAN-D4": 7.58, "B2GP-PLYP-D3(BJ)": 7.19, "CCSD(T)": 7.27}, {"member": "FeI(CO)", "ωB97M-V": 8.44, "PBE0-D3(BJ)": 8.33, "r²SCAN-D4": 8.37, "B2GP-PLYP-D3(BJ)": 8.79, "CCSD(T)": 8.39}, {"member": "RuI(CO)", "note": "The methods disagree on the spin of RuI(CO): the doublet is lower in B2GP-PLYP-D3(BJ), by up to 0.02 eV. The relaxed RuI(CO) is taken as the quartet in every method.", "ωB97M-V": 8.48, "PBE0-D3(BJ)": 8.49, "r²SCAN-D4": 8.47, "B2GP-PLYP-D3(BJ)": 8.52, "CCSD(T)": 8.54}, {"member": "CoI(CO)", "note": "The double hybrid lies 0.78 eV outside the other functionals' range for this value. Either side may be wrong, as where one determinant describes a species badly. In B2GP-PLYP-D3(BJ), CoI(CO)⁺ at the neutral's structure slid away from the electronic state that it started in.", "ωB97M-V": 8.56, "PBE0-D3(BJ)": 8.51, "r²SCAN-D4": 8.55, "B2GP-PLYP-D3(BJ)": 9.34, "CCSD(T)": 8.68}, {"member": "IrI(CO)", "note": "The methods disagree on the spin of IrI(CO): the singlet is lower in B2GP-PLYP-D3(BJ), by up to 0.19 eV. The relaxed IrI(CO) is taken as the triplet in every method.", "ωB97M-V": 8.8, "PBE0-D3(BJ)": 8.82, "r²SCAN-D4": 8.83, "B2GP-PLYP-D3(BJ)": 8.84, "CCSD(T)": 8.84}], "agreement": {"margin": 0.05, "all methods": {"on_each_member's_sign": {"agree": 5, "disagree": 0}, "on_each_pair's_order": {"agree": 6, "disagree": 2, "too_close_to_tell": 2}}, "PBE0-D3(BJ) against ωB97M-V": {"on_each_member's_sign": {"agree": 5, "disagree": 0}, "on_each_pair's_order": {"agree": 8, "disagree": 0, "too_close_to_tell": 2}, "mean_difference": -0.026, "mean_absolute_difference_as_percent_of_the_mean_size": 0.5, "mean_absolute_difference_in_changes_between_members_as_percent_of_their_mean_size": 12.3}, "r²SCAN-D4 against ωB97M-V": {"on_each_member's_sign": {"agree": 5, "disagree": 0}, "on_each_pair's_order": {"agree": 9, "disagree": 0, "too_close_to_tell": 1}, "mean_difference": -0.008, "mean_absolute_difference_as_percent_of_the_mean_size": 0.3, "mean_absolute_difference_in_changes_between_members_as_percent_of_their_mean_size": 8.8}, "B2GP-PLYP-D3(BJ) against ωB97M-V": {"on_each_member's_sign": {"agree": 5, "disagree": 0}, "on_each_pair's_order": {"agree": 7, "disagree": 1, "too_close_to_tell": 2}, "mean_difference": 0.168, "mean_absolute_difference_as_percent_of_the_mean_size": 3.8, "mean_absolute_difference_in_changes_between_members_as_percent_of_their_mean_size": 100.4}, "CCSD(T) against ωB97M-V": {"on_each_member's_sign": {"agree": 5, "disagree": 0}, "on_each_pair's_order": {"agree": 9, "disagree": 0, "too_close_to_tell": 1}, "mean_difference": -0.024, "mean_absolute_difference_as_percent_of_the_mean_size": 1.3, "mean_absolute_difference_in_changes_between_members_as_percent_of_their_mean_size": 35.8}}}, {"quantity": "the adiabatic ionisation energy, in eV", "methods_and_checks": ["Single points in PySCF, in a triple-zeta basis with diffuse functions (quadruple zeta for CCSD(T)), on ωB97X-D3(BJ) structures, with a shared spin–orbit shift and, unless the value is vertical, zero-point energy. A member may never have been made. Each ion has the lowest form that any start reached. Other isomers weren't searched for, and may lie lower. The check that follows covers only the members that are marked as within it. On 23 measured adiabatic ionisation energies of transition metals' compounds (small oxides, carbonyls, Cp compounds and three monofluorides), ωB97M-V is off by a mean of 0.22 eV (2.9%), which passes the limit of 5% that was set beforehand, as do its trends."], "members": [{"member": "MnI(CO)", "note": "In the reference determinant of CCSD(T), MnI(CO) is a mixture of spins (⟨S²⟩ is 6.60, against 6.00 for a pure quintet), which makes CCSD(T) and B2GP-PLYP-D3(BJ) less sure.", "ωB97M-V": 7.05, "PBE0-D3(BJ)": 7.16, "r²SCAN-D4": 7.34, "B2GP-PLYP-D3(BJ)": 6.71, "CCSD(T)": 6.85}, {"member": "FeI(CO)", "ωB97M-V": 8.02, "PBE0-D3(BJ)": 8.15, "r²SCAN-D4": 8.43, "B2GP-PLYP-D3(BJ)": 8.35, "CCSD(T)": 8.06}, {"member": "RuI(CO)", "note": "The methods disagree on the spin of RuI(CO): the doublet is lower in B2GP-PLYP-D3(BJ), by up to 0.02 eV. The relaxed RuI(CO) is taken as the quartet in every method.", "ωB97M-V": 8.1, "PBE0-D3(BJ)": 8.1, "r²SCAN-D4": 8.0, "B2GP-PLYP-D3(BJ)": 8.08, "CCSD(T)": 8.11}, {"member": "CoI(CO)", "note": "The methods disagree on the spin of CoI(CO)⁺: the doublet is lower in B2GP-PLYP-D3(BJ), by up to 0.09 eV. The relaxed CoI(CO)⁺ is taken as the quartet in every method.", "ωB97M-V": 8.45, "PBE0-D3(BJ)": 8.45, "r²SCAN-D4": 8.62, "B2GP-PLYP-D3(BJ)": 9.03, "CCSD(T)": 8.55}, {"member": "IrI(CO)", "note": "The methods disagree on the spin of IrI(CO): the singlet is lower in B2GP-PLYP-D3(BJ), by up to 0.19 eV. The relaxed IrI(CO) is taken as the triplet in every method.", "ωB97M-V": 8.77, "PBE0-D3(BJ)": 8.65, "r²SCAN-D4": 8.59, "B2GP-PLYP-D3(BJ)": 8.54, "CCSD(T)": 8.54}], "agreement": {"margin": 0.05, "all methods": {"on_each_member's_sign": {"agree": 5, "disagree": 0}, "on_each_pair's_order": {"agree": 8, "disagree": 2}}, "PBE0-D3(BJ) against ωB97M-V": {"on_each_member's_sign": {"agree": 5, "disagree": 0}, "on_each_pair's_order": {"agree": 9, "disagree": 0, "too_close_to_tell": 1}, "mean_difference": 0.024, "mean_absolute_difference_as_percent_of_the_mean_size": 0.9, "mean_absolute_difference_in_changes_between_members_as_percent_of_their_mean_size": 15.8}, "r²SCAN-D4 against ωB97M-V": {"on_each_member's_sign": {"agree": 5, "disagree": 0}, "on_each_pair's_order": {"agree": 8, "disagree": 1, "too_close_to_tell": 1}, "mean_difference": 0.118, "mean_absolute_difference_as_percent_of_the_mean_size": 2.8, "mean_absolute_difference_in_changes_between_members_as_percent_of_their_mean_size": 40.6}, "B2GP-PLYP-D3(BJ) against ωB97M-V": {"on_each_member's_sign": {"agree": 5, "disagree": 0}, "on_each_pair's_order": {"agree": 8, "disagree": 2}, "mean_difference": 0.064, "mean_absolute_difference_as_percent_of_the_mean_size": 3.7, "mean_absolute_difference_in_changes_between_members_as_percent_of_their_mean_size": 62.0}, "CCSD(T) against ωB97M-V": {"on_each_member's_sign": {"agree": 5, "disagree": 0}, "on_each_pair's_order": {"agree": 8, "disagree": 0, "too_close_to_tell": 2}, "mean_difference": -0.056, "mean_absolute_difference_as_percent_of_the_mean_size": 1.4, "mean_absolute_difference_in_changes_between_members_as_percent_of_their_mean_size": 23.3}}}, {"quantity": "the adiabatic electron affinity, in eV", "methods_and_checks": ["Single points in PySCF, in a triple-zeta basis with diffuse functions (quadruple zeta for CCSD(T)), on ωB97X-D3(BJ) structures, with a shared spin–orbit shift and, unless the value is vertical, zero-point energy. A member may never have been made. Each ion has the lowest form that any start reached. Other isomers weren't searched for, and may lie lower. The check that follows covers only the members that are marked as within it. On 36 measured adiabatic electron affinities of transition metals' compounds (mostly oxides and carbonyls, with only two halides), ωB97M-V is off by a mean of 0.20 eV (9.8%), which passes the limit of 12% that was set beforehand, as do its trends."], "members": [{"member": "MnI(CO)", "note": "In the reference determinant of CCSD(T), MnI(CO) is a mixture of spins (⟨S²⟩ is 6.60, against 6.00 for a pure quintet), which makes CCSD(T) and B2GP-PLYP-D3(BJ) less sure. In ωB97M-V, MnI(CO)⁻ is a mixture of spins (⟨S²⟩ is 4.53, against 3.75 for a pure quartet), and no energy is corrected for that.", "ωB97M-V": 1.24, "PBE0-D3(BJ)": 1.37, "r²SCAN-D4": 1.62, "B2GP-PLYP-D3(BJ)": 1.19, "CCSD(T)": 1.4}, {"member": "FeI(CO)", "note": "In ωB97M-V, FeI(CO)⁻ is a mixture of spins (⟨S²⟩ is 2.41, against 2.00 for a pure triplet), and no energy is corrected for that.", "ωB97M-V": 1.47, "PBE0-D3(BJ)": 1.41, "r²SCAN-D4": 1.51, "B2GP-PLYP-D3(BJ)": 1.06, "CCSD(T)": 1.72}, {"member": "RuI(CO)", "note": "The methods disagree on the spin of RuI(CO): the doublet is lower in B2GP-PLYP-D3(BJ), by up to 0.02 eV. The relaxed RuI(CO) is taken as the quartet in every method.", "ωB97M-V": 2.58, "PBE0-D3(BJ)": 2.6, "r²SCAN-D4": 2.72, "B2GP-PLYP-D3(BJ)": 2.83, "CCSD(T)": 2.66}, {"member": "CoI(CO)", "note": "ωB97M-V is 0.37 eV from CCSD(T) for this value, so the main value is unsure. In ωB97M-V, CoI(CO)⁻ is a mixture of spins (⟨S²⟩ is 0.92, against 0.75 for a pure doublet), and no energy is corrected for that.", "ωB97M-V": 1.72, "PBE0-D3(BJ)": 1.75, "r²SCAN-D4": 2.07, "B2GP-PLYP-D3(BJ)": 1.41, "CCSD(T)": 2.1}, {"member": "IrI(CO)", "note": "The methods disagree on the spin of IrI(CO): the singlet is lower in B2GP-PLYP-D3(BJ), by up to 0.19 eV. The relaxed IrI(CO) is taken as the triplet in every method.", "ωB97M-V": 3.22, "PBE0-D3(BJ)": 3.22, "r²SCAN-D4": 3.27, "B2GP-PLYP-D3(BJ)": 3.53, "CCSD(T)": 3.45}], "agreement": {"margin": 0.05, "all methods": {"on_each_member's_sign": {"agree": 5, "disagree": 0}, "on_each_pair's_order": {"agree": 9, "disagree": 1}}, "PBE0-D3(BJ) against ωB97M-V": {"on_each_member's_sign": {"agree": 5, "disagree": 0}, "on_each_pair's_order": {"agree": 9, "disagree": 0, "too_close_to_tell": 1}, "mean_difference": 0.024, "mean_absolute_difference_as_percent_of_the_mean_size": 2.3, "mean_absolute_difference_in_changes_between_members_as_percent_of_their_mean_size": 8.1}, "r²SCAN-D4 against ωB97M-V": {"on_each_member's_sign": {"agree": 5, "disagree": 0}, "on_each_pair's_order": {"agree": 9, "disagree": 1}, "mean_difference": 0.192, "mean_absolute_difference_as_percent_of_the_mean_size": 9.4, "mean_absolute_difference_in_changes_between_members_as_percent_of_their_mean_size": 19.3}, "B2GP-PLYP-D3(BJ) against ωB97M-V": {"on_each_member's_sign": {"agree": 5, "disagree": 0}, "on_each_pair's_order": {"agree": 9, "disagree": 1}, "mean_difference": -0.042, "mean_absolute_difference_as_percent_of_the_mean_size": 13.0, "mean_absolute_difference_in_changes_between_members_as_percent_of_their_mean_size": 39.4}, "CCSD(T) against ωB97M-V": {"on_each_member's_sign": {"agree": 5, "disagree": 0}, "on_each_pair's_order": {"agree": 10, "disagree": 0}, "mean_difference": 0.22, "mean_absolute_difference_as_percent_of_the_mean_size": 10.8, "mean_absolute_difference_in_changes_between_members_as_percent_of_their_mean_size": 13.6}}}, {"quantity": "the peak of the total cross section for ionisation by electrons, in Å²", "methods_and_checks": ["The binary-encounter-Bethe (BEB) model, on PySCF's Hartree–Fock orbitals with its threshold moved to DFT's ionisation energy, or on G₀W₀'s levels from ωB97X-D3(BJ). Both have core potentials beyond Ne. On 1 measured peak cross section of a transition metal's compound, BEB on Hartree–Fock's levels is off by 0.30 Å² (2.0%), but that is too few to judge."], "members": [{"member": "MnI(CO)", "note": "In the reference determinant of CCSD(T), MnI(CO) is a mixture of spins (⟨S²⟩ is 6.60, against 6.00 for a pure quintet), which makes CCSD(T) and B2GP-PLYP-D3(BJ) less sure.", "BEB on Hartree–Fock's levels": 10.9, "BEB on G₀W₀'s levels": 12.3}, {"member": "FeI(CO)", "BEB on Hartree–Fock's levels": 10.6, "BEB on G₀W₀'s levels": 12.0}, {"member": "RuI(CO)", "note": "The methods disagree on the spin of RuI(CO): the doublet is lower in B2GP-PLYP-D3(BJ), by up to 0.02 eV. The relaxed RuI(CO) is taken as the quartet in every method.", "BEB on Hartree–Fock's levels": 13.0, "BEB on G₀W₀'s levels": 14.5}, {"member": "CoI(CO)", "BEB on Hartree–Fock's levels": 11.1, "BEB on G₀W₀'s levels": 12.1}, {"member": "IrI(CO)", "note": "The methods disagree on the spin of IrI(CO): the singlet is lower in B2GP-PLYP-D3(BJ), by up to 0.19 eV. The relaxed IrI(CO) is taken as the triplet in every method.", "BEB on Hartree–Fock's levels": 13.2, "BEB on G₀W₀'s levels": 14.9}], "agreement": {"BEB on G₀W₀'s levels against BEB on Hartree–Fock's levels": {"on_each_member's_sign": {"agree": 5, "disagree": 0}, "on_each_pair's_order": {"agree": 9, "disagree": 1}, "mean_difference": 1.4, "mean_absolute_difference_as_percent_of_the_mean_size": 11.9, "mean_absolute_difference_in_changes_between_members_as_percent_of_their_mean_size": 20.5}}}, {"quantity": "the mean static electronic polarisability, in Å³", "methods_and_checks": ["ωB97M-V without its VV10 term, in PySCF, with all electrons in x2c-TZVPPall and diffuse functions. The polarisability is the electronic part alone, from the dipole in small static fields. The check that follows covers only the members that are marked as within it. On 16 measured polarisabilities (of hydrides, halides, three metallocenes and OsO4), ωB97M-V is off by a mean of 0.31 Å³ (3.6%), which passes the limit of 6% that was set beforehand, as do its trends."], "members": [{"member": "MnI(CO)", "note": "In the reference determinant of CCSD(T), MnI(CO) is a mixture of spins (⟨S²⟩ is 6.60, against 6.00 for a pure quintet), which makes CCSD(T) and B2GP-PLYP-D3(BJ) less sure.", "ωB97M-V": 15.0}, {"member": "FeI(CO)", "ωB97M-V": 13.3}, {"member": "RuI(CO)", "note": "The methods disagree on the spin of RuI(CO): the doublet is lower in B2GP-PLYP-D3(BJ), by up to 0.02 eV. The relaxed RuI(CO) is taken as the quartet in every method.", "ωB97M-V": 14.1}, {"member": "CoI(CO)", "ωB97M-V": 12.4}, {"member": "IrI(CO)", "note": "The methods disagree on the spin of IrI(CO): the singlet is lower in B2GP-PLYP-D3(BJ), by up to 0.19 eV. The relaxed IrI(CO) is taken as the triplet in every method.", "ωB97M-V": 13.9}]}]}